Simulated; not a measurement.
{"material": "Pnma ZrGe(001) on Im-3m Ta(110)", "family": "joints between two conductors", "design": {"substrate": "Ta", "film": "ZrGe", "fit": 1}, "method": "One abrupt interface between two stoichiometric slabs in vacuum, at 0 K, with the film strained to the substrate. Indices are on the axes of each space group's standard setting. Each crystal was relaxed beforehand in r²SCAN+rVV10 in VASP. The learned potential PET-MAD ranked its faces and endings, and with D3 chose the arrangement, and but for magnetic metals and some other magnets set the film's thinning and inner displacements and each slab's far face, which DFT holds as they are. r²SCAN+rVV10 in our DFT code (PAW, 480 eV, dipole correction) relaxed up to 6 Å on each side of the interface, and the same atoms of each slab alone, for up to three pairs of endings. The values are those of the pair with the highest work of separation less the cost of its two cuts, which is the potential's less what the bare slabs gain in DFT.", "check_against_measurements": {"summary": "The works were compared with published values for 30 pairs. The 6 pairs of solid elements, whose values rest on estimated surface energies, were 0.27 J/m² off (root mean square), but the 24 of a metal on a carbide, nitride or boride, mostly measured as liquid drops and then raised by 28% (the median by which the solid metals' calculated surface energies exceed their liquids' measured surface tensions), were 1.3 J/m² too high on average, and their differences hardly beat predicting none (1.15 against 1.26 J/m²). The work functions of 41 faces, nearly all of elements, were 0.31 eV off, and 0.11 eV too low on average. Works between other compounds, and the distance, are unchecked. About a fifth of the library was added after this comparison: most of its magnets, ordered alloys and semimetals, every crystal of over 24 atoms, and those with Pr, Nd or a noble gas.", "properties": {"work of separation": {"bar": "missed, with an error in a change of 1.18 J/m², against a bar of 0.45 and 1.44 for predicting no change", "least_change_taken_as_resolved": "1.45 J/m²"}, "contact potential": {"bar": "missed, with an error in a change of 0.41 eV, against a bar of 0.30 and 0.82 for predicting no change", "least_change_taken_as_resolved": "0.45 eV"}}}, "warnings": ["Nothing tests how far the two crystals would react in time, or whether this interface could be grown. Other faces, endings or oxygen contents can give very different values."], "caution": "Some of these results are doubtful; see the notes after them.", "substrate": {"formula": "Ta", "space_group": "Im-3m", "lattice_lengths_A": [3.294, 3.294, 3.294], "face": "(110)", "cells_in_the_ending": 1, "outer_planes_before_relaxing": "Ta, Ta at 2.3 Å", "bare_work_function_eV": 4.96}, "film": {"formula": "ZrGe", "space_group": "Pnma", "lattice_lengths_A": [7.081, 3.903, 5.399], "face": "(001)", "cells_in_the_ending": 1, "outer_planes_before_relaxing": "ZrGe, ZrGe at 1.2 Å, ZrGe at 2.8 Å", "on_the_relaxed_bare_face": "each element's outermost atom lies at a depth of 0.0 Å for Ge and 0.1 Å for Zr", "note": "The lattice lengths are the unstrained crystal's, and the bare levels the strained film's.", "bare_work_function_eV": 3.76}, "fit": "3 cells of ZrGe(001) on 11 of Ta(110), with [1-10] along [1-12], in 84.4 Å² and 115 atoms; the film is strained by +2.6% and −0.8% in the plane and −0.2% along its normal", "values": {"work_of_separation_J_per_m2": 3.73, "shortest_distance_across_A": 2.62, "contact_potential_eV": -1.19}, "standard_errors": {}, "definitions": {"work_of_separation_J_per_m2": "The energy to part the interface into two relaxed slabs, with the film still strained.", "shortest_distance_across_A": "The shortest distance between an atom of the substrate and one of the film.", "contact_potential_eV": "The film's work function less the substrate's, on the bare faces that join."}, "search": ["the learned potential PET-MAD, with D3's dispersion, relaxed 32 placings, and has a work of separation of 3.95 J/m² for this one", "ZrGe ends, before relaxing and in one cell of its face, in ZrGe, ZrGe at 1.2 Å, ZrGe at 2.8 Å"], "other_endings": [], "bonding": "shortest distance across 2.62 Å (Ge–Ta, the film's atom first); contacts within 1.17 times their covalent radii and 0.7 Å of both atoms' shortest: Ge–Ta 23.7 per nm² at 2.62–3.31 Å, Zr–Ta 14.2 per nm² at 2.84–3.39 Å", "structure": {"cell_A": [[0.0, 8.069, 0.0], [-10.46, -2.69, 0.0], [0.0, 0.0, 38.4]], "symbols": "Ta Ta Ta Ta Ta Ta Ta Ta Ta Ta Ta Ta Ta Ta Ta Ta Ta Ta Ta Ta Ta Ta Ta Ta Ta Ta Ta Ta Ta Ta Ta Ta Ta Ta Ta Ta Ta Ta Ta Ta Ta Ta Ta Ta Ta Ta Ta Ta Ta Ta Ta Ta Ta Ta Ta Zr Ge Ge Zr Zr Ge Ge Zr Zr Ge Ge Zr Zr Ge Ge Zr Zr Ge Ge Zr Zr Ge Ge Zr Zr Ge Ge Zr Zr Ge Ge Zr Zr Ge Ge Zr Zr Ge Ge Zr Zr Ge Ge Zr Zr Ge Ge Zr Zr Ge Ge Zr Zr Ge Ge Zr Zr Ge Ge Zr", "substrate_atoms": 55, "positions_from_the_learned_potential_A": [[-8.56, -0.0, 7.6], [-7.61, 1.34, 9.81], [-8.56, 0.0, 12.17], [-7.6, 1.34, 14.48], [-8.54, -0.08, 16.76], [-9.51, 2.69, 7.6], [-8.56, 4.03, 9.81], [-9.51, 2.69, 12.17], [-8.55, 4.03, 14.53], [-9.42, 2.59, 16.82], [-5.7, -0.0, 7.6], [-4.75, 1.34, 9.81], [-5.71, 0.0, 12.17], [-4.76, 1.36, 14.57], [-5.66, 0.17, 16.9], [-6.66, 2.69, 7.6], [-5.71, 4.03, 9.81], [-6.66, 2.69, 12.17], [-5.7, 4.06, 14.48], [-6.64, 2.78, 16.76], [-7.61, 5.38, 7.6], [-6.66, -1.35, 9.81], [-7.61, 5.38, 12.17], [-6.63, -1.32, 14.54], [-7.64, 5.37, 16.87], [-2.85, -0.0, 7.6], [-1.9, 1.34, 9.81], [-2.85, 0.0, 12.17], [-1.93, 1.3, 14.58], [-2.83, -0.07, 17.18], [-3.8, 2.69, 7.6], [-2.85, 4.03, 9.81], [-3.8, 2.69, 12.17], [-2.89, 4.0, 14.46], [-3.87, 2.8, 16.87], [-4.75, 5.38, 7.6], [-3.8, 6.72, 9.81], [-4.75, 5.38, 12.17], [-3.74, 6.78, 14.52], [-4.76, 5.55, 16.7], [-10.46, 5.38, 7.6], [-9.51, -1.35, 9.81], [0.0, 0.0, 12.17], [-9.52, -1.38, 14.48], [-0.01, 7.93, 16.81], [-0.95, 2.69, 7.6], [-10.46, 1.34, 9.81], [-0.95, 2.69, 12.17], [-10.45, 1.3, 14.5], [-0.99, 2.54, 16.8], [-1.9, 5.38, 7.6], [-0.95, 6.72, 9.81], [-1.9, 5.38, 12.17], [-0.93, 6.7, 14.48], [-1.86, 5.26, 16.61], [-5.03, 1.84, 30.73], [-7.66, 1.11, 30.8], [-5.87, 4.36, 30.21], [-3.21, 5.12, 29.65], [-7.17, 2.02, 28.19], [-4.47, 2.85, 28.16], [-2.75, 5.95, 27.07], [-5.45, 5.13, 26.96], [-4.96, 1.98, 25.55], [-7.65, 1.15, 25.44], [-5.91, 4.29, 24.39], [-3.21, 5.12, 24.27], [-7.2, 2.0, 22.89], [-4.54, 2.8, 22.63], [-2.65, 6.01, 21.71], [-5.39, 5.17, 21.55], [-5.05, 1.92, 19.94], [-7.59, 1.42, 18.76], [-5.85, 4.3, 18.81], [-3.18, 5.0, 19.16], [-8.52, 3.64, 30.73], [-0.69, 5.59, 30.8], [-9.36, -1.91, 30.21], [-6.7, -1.16, 29.65], [-0.2, 6.5, 28.19], [-7.96, 4.65, 28.16], [-6.24, -0.32, 27.07], [-8.94, -1.15, 26.96], [-8.44, 3.77, 25.55], [-0.68, 5.63, 25.44], [-9.39, -1.99, 24.39], [-6.7, -1.16, 24.27], [-0.18, 6.48, 22.87], [-7.96, 4.59, 22.58], [-6.25, -0.24, 21.72], [-8.94, -1.13, 21.62], [-8.49, 3.86, 19.79], [-0.66, 6.2, 18.72], [-9.38, -1.67, 18.91], [-6.69, -1.18, 19.21], [-1.55, 0.05, 30.73], [-4.17, -0.68, 30.8], [-2.39, 2.57, 30.21], [-10.18, 0.63, 29.65], [-3.68, 0.22, 28.19], [-0.99, 1.06, 28.16], [-9.72, 1.47, 27.07], [-1.96, 3.34, 26.96], [-1.47, 0.19, 25.55], [-4.16, -0.64, 25.44], [-2.42, 2.5, 24.39], [-10.19, 0.63, 24.27], [-3.71, 0.2, 22.86], [-1.0, 1.03, 22.78], [-9.67, 1.55, 21.7], [-1.98, 3.34, 21.66], [-1.38, 0.21, 20.22], [-4.05, -0.58, 19.81], [-2.44, 2.36, 19.06], [-10.35, 0.91, 19.22]], "relaxed_positions_A": [[-8.56, -0.0, 7.6], [-7.61, 1.34, 9.81], [-8.56, 0.0, 12.17], [-7.59, 1.35, 14.44], [-8.55, -0.06, 16.76], [-9.51, 2.69, 7.6], [-8.56, 4.03, 9.81], [-9.51, 2.69, 12.17], [-8.55, 4.04, 14.49], [-9.42, 2.6, 16.8], [-5.7, -0.0, 7.6], [-4.75, 1.34, 9.81], [-5.71, 0.0, 12.17], [-4.76, 1.37, 14.53], [-5.67, 0.21, 16.89], [-6.66, 2.69, 7.6], [-5.71, 4.03, 9.81], [-6.66, 2.69, 12.17], [-5.7, 4.08, 14.44], [-6.65, 2.8, 16.72], [-7.61, 5.38, 7.6], [-6.66, -1.35, 9.81], [-7.61, 5.38, 12.17], [-6.65, -1.31, 14.49], [-7.63, 5.39, 16.85], [-2.85, -0.0, 7.6], [-1.9, 1.34, 9.81], [-2.85, 0.0, 12.17], [-1.92, 1.31, 14.57], [-2.87, -0.05, 17.17], [-3.8, 2.69, 7.6], [-2.85, 4.03, 9.81], [-3.8, 2.69, 12.17], [-2.91, 4.0, 14.43], [-3.89, 2.82, 16.87], [-4.75, 5.38, 7.6], [-3.8, 6.72, 9.81], [-4.75, 5.38, 12.17], [-3.76, 6.8, 14.47], [-4.72, 5.6, 16.71], [-10.46, 5.38, 7.6], [-9.51, -1.35, 9.81], [0.0, 0.0, 12.17], [-9.53, -1.37, 14.46], [-0.01, 7.93, 16.78], [-0.95, 2.69, 7.6], [-10.46, 1.34, 9.81], [-0.95, 2.69, 12.17], [-10.46, 1.3, 14.47], [-1.01, 2.51, 16.82], [-1.9, 5.38, 7.6], [-0.95, 6.72, 9.81], [-1.9, 5.38, 12.17], [-0.93, 6.7, 14.44], [-1.86, 5.26, 16.58], [-5.04, 1.81, 30.73], [-7.66, 1.08, 30.8], [-5.88, 4.33, 30.22], [-3.21, 5.08, 29.65], [-7.17, 1.98, 28.2], [-4.48, 2.82, 28.16], [-2.75, 5.92, 27.07], [-5.45, 5.09, 26.97], [-4.96, 1.94, 25.56], [-7.65, 1.12, 25.44], [-5.91, 4.25, 24.39], [-3.22, 5.08, 24.27], [-7.21, 1.94, 22.85], [-4.52, 2.76, 22.65], [-2.68, 5.96, 21.71], [-5.42, 5.11, 21.55], [-5.05, 1.93, 19.95], [-7.58, 1.46, 18.76], [-5.84, 4.31, 18.79], [-3.16, 4.99, 19.14], [-8.52, 3.6, 30.73], [-0.69, 5.56, 30.8], [-9.36, -1.95, 30.22], [-6.7, -1.2, 29.65], [-0.2, 6.46, 28.2], [-7.96, 4.61, 28.16], [-6.24, -0.36, 27.07], [-8.94, -1.18, 26.97], [-8.45, 3.74, 25.56], [-0.68, 5.6, 25.44], [-9.39, -2.02, 24.39], [-6.7, -1.19, 24.27], [-0.2, 6.42, 22.85], [-7.98, 4.54, 22.6], [-6.24, -0.3, 21.72], [-8.94, -1.17, 21.63], [-8.48, 3.87, 19.77], [-0.64, 6.19, 18.72], [-9.38, -1.67, 18.9], [-6.68, -1.16, 19.18], [-1.55, 0.01, 30.73], [-4.17, -0.72, 30.8], [-2.39, 2.53, 30.22], [-10.18, 0.6, 29.65], [-3.68, 0.19, 28.2], [-0.99, 1.03, 28.16], [-9.72, 1.43, 27.07], [-1.96, 3.3, 26.97], [-1.47, 0.15, 25.56], [-4.17, -0.68, 25.44], [-2.42, 2.46, 24.39], [-10.19, 0.6, 24.27], [-3.7, 0.16, 22.87], [-1.0, 0.99, 22.78], [-9.67, 1.5, 21.69], [-1.97, 3.3, 21.66], [-1.38, 0.2, 20.19], [-4.05, -0.59, 19.88], [-2.46, 2.36, 19.07], [-10.37, 0.91, 19.2]], "largest_force_eV_per_A": 0.025}, "notes_on_the_results": {"warnings": ["The joined cell has rearranged, moving an atom of Ge in ZrGe by 1.5 Å, and another search could end elsewhere."]}, "run_times": ["structure search with the learned potential PET-MAD and D3 (115 atoms): 216 s on 16 vCPUs (AMD EPYC).", "r²SCAN+rVV10 relaxation of a slab in our DFT code, 3 runs (55 to 115 atoms): 116 to 476 s each on 16 vCPUs (Intel Xeon).", "r²SCAN+rVV10 single point of a slab in our DFT code, 3 runs (55 to 115 atoms): 80 to 267 s each on 16 vCPUs (Intel Xeon)."]}